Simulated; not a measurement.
{"formula": "Ca2SiO4", "space_group": "Pnma", "property": "surface energy and band edges", "of": {"face": "(1 0 0)", "termination": "half a plane of Ca, with 2 O at 1.14 Å beneath it as cut"}, "method": {"name": "r²SCAN on a slab", "program": "dft"}, "notes": ["The cut leaves half of one plane on each side, and a face that ends in a whole plane can have very different values.", "The slab is bare and stoichiometric. A learned potential (PET-OMat) chose its cut and starting positions, from which r²SCAN relaxed it, with its middle held.", "The remaining notes are on the crystal's structure and ground state.", "A crystal with this formula and space group has been made, but this one began from another, predicted structure, and needn't have the same arrangement of atoms.", "The gap in r²SCAN is typically 20 to 30% too narrow, by our tests."], "caution": "Some of these results are doubtful; see the notes after them.", "values": {"surface_energy_J_per_m2": null, "ionisation_energy_eV": null, "electron_affinity_eV": null}, "structure": {"cell": {"a": 9.698, "b": 7.015, "c": 5.345}, "sites": [["Ca", "4a", 0, 0, 0], ["Ca", "4c", 0.151, 0.25, 0.4904], ["Si", "4c", 0.3211, 0.25, 0.9917], ["O", "4c", 0.1527, 0.25, 0.9492], ["O", "4c", 0.3653, 0.25, 0.2892], ["O", "8d", 0.1181, 0.5609, 0.356]], "relaxed_in": "r²SCAN", "starting_structure": "a calculated one from the Materials Project", "slab": {"atoms": 168, "thickness_A": 29.1, "surface_cell": {"a": 7.02, "b": 10.69, "gamma": 90.0}}}, "ground_state": {"method": "r²SCAN", "program": "dft", "energy_above_hull_meV_per_atom": 40, "magnetic_order": "none"}, "notes_on_the_results": {"notes": ["More than 3.5 Å below the face, neighbouring atoms move 0.8 Å against each other as the slab relaxes, so it may no longer be a piece of this crystal. So its figures are unreliable, and none is given as a value.", "The cut breaks 16.0 Ca–O (2.26 to 2.46 Å) bonds per nm², besides 10.7 Ca–O (3.04 Å) contacts, for the two new faces together.", "The remaining notes are on the crystal's structure and ground state.", "The crystal lies 40 meV per atom above another structure of this formula, a measured one (COD 9014595) in space group Pnma too but with its atoms arranged differently."], "on_the_method": {"known_error": "None applies, since it gives no value."}}, "run_times": {"this_property": ["The learned potential PET-OMat, first guess at the structure, which DFT may not use (28 atoms): 12 s on 4 vCPUs (AMD EPYC).", "The learned potential PET-OMat, screening and relaxations of candidate slabs, 3 runs (at most 128 atoms): from 5.5 min (1 face) to 26 min (14 faces) on 16 vCPUs, summing to 40 min.", "r²SCAN relaxation in a fixed cell, 6 runs (cell with vacuum): from 24 s (56 atoms, 6 k-points, 6 steps) to 2.1 min (168 atoms, 4 k-points, 5 steps) on 16 vCPUs, summing to 6.5 min.", "r²SCAN single point, 9 runs: from 16 s (56 atoms, 24 k-points) to 3.2 min (168 atoms, 6 k-points, cell with vacuum) on 16 vCPUs, summing to 9.9 min.", "r²SCAN single point, 2 runs: 17 s (28 atoms, 40 k-points) and 21 s (56 atoms, 18 k-points) on 4 vCPUs (AMD EPYC).", "r²SCAN single point with band energies, 3 runs (cell with vacuum): from 2.9 min (84 atoms, 8 k-points, bands at 18 k-points) to 4.3 min (168 atoms, 6 k-points, bands at 12 k-points) on 16 vCPUs, summing to 10 min.", "r²SCAN single point with band energies, 2 runs (28 atoms, bands at 1 k-point): 9 s (18 k-points) and 9 s (24 k-points) on 4 vCPUs (AMD EPYC).", "HSE06 single point, 2 runs: 12 s (28 atoms, 18 k-points) and 2.8 min (112 atoms, 4 k-points, cell with vacuum) on 16 vCPUs (AMD EPYC).", "Together these used 19 vCPU-hours.", "These runs were for 3 cuts of its faces together."]}}